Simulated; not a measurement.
{"formula": "Tl2PtBr4Cl2", "space_group": "C2/m", "property": "band gap", "method": {"name": "HSE06, without phonons or spin–orbit coupling, but for the values that name the coupling", "program": "dft", "known_error": "We have no test on such crystals, and in our tests on nine compounds of Pd, Pt or Ir without moments, none an oxide, fluoride or chloride, HSE06 missed the measured gap by 0.3 eV on average, either way."}, "notes": ["The change that spin–orbit coupling makes to the gap is from HSE06 made self-consistent with it.", "In our tests on five halides of Tl or Pb, HSE06's gap with the coupling was 0.4 to 1.0 eV narrower than the measured one.", "Coordinates of k are in the reciprocal axes of the conventional cell."], "structure": {"cell": {"a": 12.092, "b": 7.16, "c": 7.246, "beta": 126.54}, "sites": [["Tl", "4i", 0.2493, 0, 0.7323], ["Pt", "2a", 0, 0, 0], ["Br", "8j", 0.0156, 0.2438, 0.7742], ["Cl", "4i", 0.2389, 0, 0.2655]], "relaxed_in": "r²SCAN+rVV10", "starting_structure": "a calculated one from the Alexandria database"}, "values": {"band_gap_eV": 2.0, "gap_type": "indirect", "valence_top_at": "zone-boundary point k = (1, 0, 0)", "conduction_bottom_at": "zone-boundary point k = (0.5, 0.5, −0.5)", "least_direct_gap_eV": 2.16, "least_direct_gap_at": "zone-boundary point k = (1, 0, 0)", "band_gap_with_spin_orbit_eV": 1.98, "least_direct_gap_with_spin_orbit_eV": 2.15}, "ground_state": {"method": "r²SCAN+rVV10", "program": "dft", "energy_above_hull_meV_per_atom": 2, "band_gap_eV": 1.3, "band_gap_with_spin_orbit_eV": 1.21, "magnetic_order": "none"}, "run_times": {"this_property": ["HSE06 single point with band energies (9 atoms, 4×4×4 k-mesh, bands at 1 k-point): 14 s on 16 vCPUs (Intel Xeon).", "HSE06 single point (9 atoms, 16 k-points): 7 s on 16 vCPUs (AMD EPYC).", "HSE06+SOC single point (9 atoms, 16 k-points): 26 s on 16 vCPUs (AMD EPYC).", "Together these used 13 vCPU-minutes."]}}